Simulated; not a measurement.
{"formula": "NiPd2As4", "space_group": "C2/m", "property": "optical response and colour of a metal", "method": {"name": "r²SCAN", "program": "dft", "known_error": "In our tests on 21 metals, its reflectance near 633 nm missed the measured one by 4 percentage points in the median, but by 19 to 28 in copper, TiN and AuAl₂, and in an earlier test by 38 in VN."}, "notes": ["The spectrum is that of independent particles, without local fields or spin–orbit coupling. The free electrons' damping isn't calculated, but taken as 0.1 eV. The transitions between bands are smeared by 0.1 eV, and their lifetimes, which would smooth peaks and dips, are left out.", "A reflectance is a flat surface's at normal incidence, and the colour is that of its mirror reflection in daylight. They and ε are means over polarisations. The film is free-standing and has that mean ε, and the sunlight is AM1.5G. The sphere is far smaller than the wavelength, and a value for a range is a mean over photon energy.", "The lowest plasmon is taken as the first energy at which ε₁ rises through zero with an ε₂ under 2, or under 5 if that zero is sharp. The strongest peak of energy loss can lie far higher. Over 8 eV ε₁ often grazes zero, so the plasmon can be many eV wide, and another zero could have counted. Its energy hasn't been tested against measurement."], "structure": {"cell": {"a": 11.76, "b": 3.673, "c": 6.132, "beta": 117.56}, "sites": [["Ni", "2a", 0, 0, 0], ["Pd", "4i", 0.2727, 0, 0.3108], ["As", "4i", 0.0879, 0, 0.4338], ["As", "4i", 0.373, 0, 0.0227]], "relaxed_in": "r²SCAN", "starting_structure": "a calculated one from the Alexandria database"}, "values": {"unscreened_plasma_energy_of_free_electrons_eV": 4.98, "least_unscreened_plasma_energy_over_polarisations_eV": 4.25, "polarisation_of_plasmon_and_onset": "in the direction in which the crystal conducts best", "lowest_plasmon_eV": 19.04, "interband_onset_eV": null, "reflectance_percent": {"450 nm": 56, "550 nm": 61, "633 nm": 65, "650 nm": 64}, "permittivity_at_633_nm": {"ε1": -8.4, "ε2": 27}, "interband_ε2": {"0.5 eV": 67, "0.75 eV": 67, "1 eV": 46, "1.25 eV": 36, "1.5 eV": 32, "2 eV": 25, "3 eV": 17, "5 eV": 7.0}, "plasmonic_quality_−ε1/ε2_at_633_nm": 0.31, "colour_CIELAB": {"L*": 83, "a*": 1, "b*": 4, "C*": 4}, "sunlight_absorbed_by_an_opaque_piece_percent": 35, "daylight_through_a_10_nm_film_percent": 19, "width_of_hyperbolic_range_eV": 0.0, "absorption_of_a_small_sphere_in_water_um2_per_um3": {"400 to 700 nm": 13, "700 to 1350 nm": 3.9}, "mean_interband_ε2_from_800_to_2500_nm": 48}, "ground_state": {"method": "r²SCAN", "program": "dft", "energy_above_hull_meV_per_atom": 83, "magnetic_order": "none"}, "notes_on_the_results": {"notes": ["The free electrons' plasma energy is 4.98 eV (5.8 along b, 4.8 at 16° from c and 4.2 at 12° from a). The plasmon is given for light polarised in the direction in which the crystal conducts best. That polarisation's ε₁ first rises through zero at 8.92 eV, but with an ε₂ of 3.0 that is too damped to count as a plasmon. With such a loss a zero counts only if its width is under a fifth of its energy, and this one's width is 7.27 eV. The lowest zero that is sharp, or has little loss, is the plasmon at 19.04 eV.", "For light polarised in the direction in which the crystal conducts best, the ε₂ of the transitions between bands is already over 1 at 0.3 eV, the lowest energy that is looked at, so no onset is given. A clear window, in which it stays under 1 just above the plasmon, is looked for only where the plasmon lies under 5 eV.", "At 633 nm, depending on the polarisation, the reflectance runs from 63 to 66%, a contrast of 3 points.", "The absorption of a small sphere of it in water has no strong, clear peak between 0.5 and 5 eV, but rises to 78 μm² per μm³ by 5 eV. The sphere's plasmon needs ε₁ near −3.5 and a small ε₂.", "From 1.09 eV to 1.58 eV, ε₁ is negative for one polarisation and positive for another, and that is the widest of several such stretches. But to count as hyperbolic it has to be larger in size than ε₂ in both, and no such range is 0.05 eV wide. Within that stretch it comes nearest at 1.48 eV, where ε is −12 + 31i along b and 1.2 + 39i at 11° from a."]}, "run_times": {"this_property": ["r²SCAN single point with independent-particle optics (7 atoms, 560 k-points, 109 bands, k·p interpolation between the k-points): 2.4 min on 4 vCPUs (AMD EPYC)."]}}